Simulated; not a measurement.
{"formula": "TaVW", "space_group": "Imma", "property": "relaxed structure and formation energy", "method": {"name": "r²SCAN", "program": "dft", "known_error": "On alloys and other crystals with few anions or none in our tests, it missed measured formation enthalpies by 0.05 eV per atom and volumes by 1.5% on average. Its competing phases and elements may have used any of our builds. Put on one zero, their energies agreed within 0.13 meV per atom in nine of ten, but about one magnetic run in fifty ended in another state."}, "notes": ["A learned potential took the relaxation's first steps, and DFT finished it. No distortion of lower symmetry was looked for, except any that an order of spins or orbitals brings, so the crystal may be unstable against one.", "The values with spin–orbit coupling rest on a further run, with no atom moved. All the others leave it out.", "The hull is built from a list of measured and predicted phases of these elements, in the same method. Most of those were relaxed by a learned potential and then loosely by DFT, which in a few left the potential's cell as it was.", "In our tests the cohesive energies of 22 transition metals missed by 0.4 eV per atom on average, and a compound carries its elements' errors in proportion.", "The states at the Fermi level are averaged over about 0.1 eV.", "The formation energy is relative to bcc Ta, bcc V and bcc W.", "Our list of phases has no other structure of this formula, so none was compared."], "structure": {"cell": {"a": 5.106, "b": 5.2, "c": 7.267}, "sites": [["Ta", "4e", 0, 0.25, 0.6249], ["V", "4c", 0.25, 0.25, 0.25], ["W", "4a", 0, 0, 0]], "relaxed_in": "r²SCAN", "before_relaxation": {"source": "a calculated one, made by putting other elements into a structure from the Materials Project or the Crystallography Open Database and relaxing it with the learned potential PET-OMat", "space_group": "Imma", "cell": {"a": 5.134, "b": 5.224, "c": 7.3}, "sites": [["Ta", "4e", 0, 0.25, 0.6242], ["V", "4c", 0.25, 0.25, 0.25], ["W", "4a", 0, 0, 0]]}}, "values": {"formation_energy_eV_per_atom": -0.142, "energy_above_hull_meV_per_atom": 12, "cohesive_energy_eV_per_atom": 7.01, "band_gap_eV": 0.0, "states_at_fermi_level_per_eV_per_atom": 0.44, "unenhanced_sommerfeld_coefficient_mJ_per_K2_per_mol_of_atoms": 1.03, "density_g_per_cm3": 14.31, "volume_Å3_per_atom": 16.08, "magnetic_order": "none", "formation_energy_with_spin_orbit_eV_per_atom": -0.138, "band_gap_with_spin_orbit_eV": 0.0, "states_at_fermi_level_with_spin_orbit_per_eV_per_atom": 0.46, "dimensions_of_bonding": 3, "is_polar": false, "nearest_neighbours_Å": {"V–V": 2.55, "V–W": 2.57, "Ta–W": 3.01}, "neighbours": {"Ta": "6 W (4 at 3.01 and 2 at 3.02 Å), 6 V (2 at 3.01 and 4 at 3.04 Å) and 4 Ta (2 at 3.13 and 2 at 3.17 Å)", "V": "2 V at 2.55 Å, 4 W at 2.57 Å and 6 Ta (2 at 3.01 and 4 at 3.04 Å) [icosahedron]", "W": "4 V at 2.57 Å, 2 W at 2.60 Å and 6 Ta (4 at 3.01 and 2 at 3.02 Å) [icosahedron]"}, "lowest_mixture_of_other_formulas": [{"formula": "Ta2V3W", "space_group": "R-3m", "share_of_atoms": 0.667, "formation_energy_eV_per_atom": -0.171, "structure_is_from": "Alexandria"}, {"formula": "TaW2", "space_group": "I4/mmm", "share_of_atoms": 0.333, "formation_energy_eV_per_atom": -0.119, "structure_is_from": "OQMD"}], "energy_above_that_mixture_meV_per_atom": 12}, "notes_on_the_results": {"notes": ["The relaxed crystal is itself among the listed phases, one from Alexandria.", "No lower state came from starting with parallel or opposed spins."]}, "run_times": {"relaxation_and_ground_state": ["The learned potential PET-OMat, first guess at the structure, which DFT may not use (6 atoms): 7 s on 4 vCPUs (Intel Xeon).", "r²SCAN single point, 12 runs: from 6 s (6 atoms, 7×7×7 k-mesh, spin-polarised, light settings) to 73 s (12 atoms, 192 k-points, spin-polarised, light settings) on 4 vCPUs, summing to 3.4 min.", "r²SCAN relaxation (6 atoms, 432 k-points, 5 steps): 9 s on 4 vCPUs (AMD EPYC 9R45).", "r²SCAN single point with band energies (6 atoms, 8×8×8 k-mesh, bands at 371 k-points): 17 s on 4 vCPUs (Intel Xeon 6975P-C).", "r²SCAN single point with density of states (6 atoms, 192 k-points, 1,536-point k-mesh for the density of states): 11 s on 4 vCPUs (AMD EPYC 9R14).", "r²SCAN+SOC single point with density of states (6 atoms, 192 k-points, 1,536-point k-mesh for the density of states): 45 s on 4 vCPUs (Intel Xeon 6975P-C).", "Together these used 20 vCPU-minutes."]}}